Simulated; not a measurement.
{"formula": "CaAuGa4", "space_group": "Cmcm", "property": "Bader charges", "method": {"name": "r²SCAN, with Bader's analysis of the density", "program": "our DFT code", "known_error": "In our tests on over 100 crystals, our DFT code's and VASP's mean charges of an element differed by 0.01 e in the median, and by about 0.3 e at most, in perchlorates, where our DFT code's match a calculation with all the electrons."}, "notes": ["Sites are numbered by element in the order of the structure's list, and are given only where an element's atoms differ by 0.05 e or more.", "A Bader charge is not an oxidation state: in a salt it's usually smaller, and in an alloy it also counts how the atoms share the space.", "Our own script averages the atoms' charges, and gives any maximum of the density on a bond between two like atoms of a non-metal or metalloid to those atoms.", "Electrons between the atoms, as in an electride, count as an atom's unless the density has a maximum there.", "The values leave out spin–orbit coupling."], "structure": {"cell": {"a": 4.317, "b": 15.527, "c": 6.864}, "sites": [["Ca", "4c", 0, 0.3717, 0.25], ["Au", "4c", 0, 0.7217, 0.25], ["Ga", "4a", 0, 0, 0], ["Ga", "4c", 0, 0.5565, 0.25], ["Ga", "8f", 0, 0.1715, 0.0509]], "relaxed_in": "r²SCAN", "starting_structure": "a calculated one from the Alexandria database"}, "values": {"mean_charges_e": {"Ca": 1.37, "Au": -1.28, "Ga": -0.02}, "charges_of_unlike_sites_e": {"Ga1": -0.25, "Ga2": -0.1, "Ga3": 0.13}, "mean_basin_volumes_Å3": {"Ca": 13.7, "Au": 24.6, "Ga": 19.2}}, "ground_state": {"method": "r²SCAN", "program": "our DFT code", "energy_above_hull_meV_per_atom": 70, "magnetic_order": "none"}, "run_times": {"this_property": ["Our DFT code, r²SCAN single point with Bader charges (12 atoms, 384 k-points): 42 s on 4 vCPUs (AMD EPYC)."]}}